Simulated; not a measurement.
{"formula": "GeSe2", "space_group": "P2_1/c", "property": "Seebeck coefficient against doping and temperature", "of": {"carriers": "holes"}, "method": {"name": "Boltzmann equation at a constant relaxation time, on HSE06's bands without spin–orbit coupling, as our own script fitted them to its levels and r²SCAN's", "program": "The DFT code and BoltzTraP2 26.3.1", "known_error": "In our only tests with gaps over 1 eV in r²SCAN, on three oxides and TiCoSb, whose gaps reach 2.2 eV, it fell short of all 14 measured coefficients, typically by a third. Those tests were with spin–orbit coupling. Our checks add no k-points between the lines that a note describes, so a value can occasionally be off by several times what they show, above all where many bands cross near an edge, as in a supercell."}, "notes": ["Each mass is that of one parabolic band with as many holes and the same conductivity or Seebeck coefficient.", "The values without an axis are for grains of all orientations side by side. In so low a symmetry the axes are the conductivity's principal ones, which are found anew at each doping and temperature.", "While one sign of carrier conducts, the coefficient depends on how the relaxation time changes with energy, and not on its length. The second set of values has scattering in proportion to the density of states, which in doped crystals missed measurements by more, nearly always falling short, and sometimes had the wrong sign.", "The highest power factor is sought among the dopings of 10¹⁷ to 10²¹ per cm³ that give the coefficient the carriers' own sign, and leave the Fermi level within 0.5 eV of the gap.", "Doping only moves the Fermi level in the static crystal's bands, which is crude at 10²¹ per cm³. Phonon drag and polarons are left out, and whether the crystal can be so doped or so heated isn't calculated.", "The remaining notes are on the crystal's structure and ground state.", "A real form can lie above another if it is made at high pressure or temperature. DFT can also misrank two forms, as r²SCAN puts rutile above anatase, and hcp Co above bcc.", "The gap in r²SCAN+rVV10 is typically 20 to 30% too narrow, by our tests."], "caution": "Some of these results are doubtful; see the notes after them.", "values": {"net_doping_per_cm3": [1e+18, 1e+19, 1e+20, 1e+21], "seebeck_coefficient_microvolt_per_K": {"300 K": [584, 386, 192, 44], "600 K": [660, 462, 265, null], "900 K": [706, 508, 310, 120]}, "seebeck_coefficient_with_scattering_by_density_of_states_microvolt_per_K": {"300 K": [543, 345, 154, -6], "600 K": [617, 419, 222, 33], "900 K": [664, 465, 267, 72]}, "seebeck_coefficient_by_axis_microvolt_per_K": {"best conducting": {"300 K": [581, 383, 188, 18], "600 K": [645, 446, 248, 56], "900 K": [685, 487, 288, 91]}, "second": {"300 K": [578, 380, 183, null], "600 K": [null, null, null, null], "900 K": [null, null, null, null]}, "third": {"300 K": [625, 428, 249, 82], "600 K": [677, 479, 285, 125], "900 K": [739, 540, 344, 163]}}, "conductivity_over_relaxation_time_1e18_per_ohm_m_s": {"300 K": [0.022, 0.22, 2.1, 11], "600 K": [0.014, 0.14, 1.3, 8.2], "900 K": [0.0086, 0.086, 0.83, 6.0]}, "conductivity_over_relaxation_time_by_axis_1e18_per_ohm_m_s": {"best conducting": {"300 K": [0.057, 0.56, 5.2, 23], "600 K": [0.032, 0.32, 3.0, 17], "900 K": [0.019, 0.19, 1.8, 12]}, "second": {"300 K": [0.0057, 0.056, 0.51, null], "600 K": [null, null, null, null], "900 K": [null, null, null, null]}, "third": {"300 K": [0.0047, 0.046, 0.45, 2.8], "600 K": [0.0035, 0.035, 0.33, 2.4], "900 K": [0.0025, 0.025, 0.24, 2.0]}}, "fermi_level_below_the_valence_band_top_eV": {"300 K": [-0.12, -0.06, 0.01, 0.12], "600 K": [-0.3, -0.18, -0.06, 0.09], "900 K": [-0.51, -0.33, -0.15, 0.05]}, "conductivity_mass_in_electron_masses": {"300 K": [1.3, 1.3, 1.4, 2.6], "600 K": [2.1, 2.1, 2.2, 3.4], "900 K": [3.3, 3.3, 3.4, 4.7]}, "seebeck_mass_in_electron_masses": {"300 K": [2.0, 2.0, 1.9, 1.5], "600 K": [1.8, 1.8, 1.8, null], "900 K": [1.7, 1.7, 1.7, 1.5]}, "highest_power_factor_over_relaxation_time_1e10_W_per_m_K2_s": {"300 K": 7.6, "600 K": null, "900 K": 11}, "doping_at_that_power_factor_per_cm3": {"300 K": 1e+20, "600 K": null, "900 K": 4e+20}, "seebeck_coefficient_at_that_power_factor_microvolt_per_K": {"300 K": 179, "600 K": null, "900 K": 194}, "gap_of_these_bands_eV": 2.44}, "structure": {"cell": {"a": 7.035, "b": 16.937, "c": 11.844, "beta": 90.84}, "sites": [["Ge", "4e", 0.1708, 0.1492, 0.2772], ["Ge", "4e", 0.1592, 0.5005, 0.2994], ["Ge", "4e", 0.342, 0.1537, 0.7216], ["Ge", "4e", 0.326, 0.6903, 0.2269], ["Se", "4e", 0.0824, 0.6605, 0.0948], ["Se", "4e", 0.1585, 0.2449, 0.1334], ["Se", "4e", 0.174, 0.0223, 0.1927], ["Se", "4e", 0.2296, 0.116, 0.9019], ["Se", "4e", 0.2774, 0.0358, 0.6195], ["Se", "4e", 0.326, 0.6775, 0.791], ["Se", "4e", 0.3278, 0.6071, 0.3863], ["Se", "4e", 0.4259, 0.1705, 0.4034]], "relaxed_in": "r²SCAN+rVV10", "starting_structure": "a calculated one from the Materials Project"}, "ground_state": {"method": "r²SCAN+rVV10", "program": "dft", "energy_above_hull_meV_per_atom": 9, "magnetic_order": "none"}, "notes_on_the_results": {"notes": ["The bands are r²SCAN's, corrected by a fit to HSE06's own levels at 33 k-points. Near the edges the fit misses a point that is left out of it by about 5 meV, on average.", "The bands have a gap of 2.44 eV, against a gap of 1.87 eV in r²SCAN.", "These bands leave out spin–orbit coupling, which in so large a cell could need more than the 108 GiB of memory that we gave a run. It would change the coefficient wherever it splits or moves a band's edge. In the DFT code's r²SCAN, the bands have a gap of 1.83 eV with it, and a gap of 1.87 eV without.", "The sums count the calculated bands' states within 1.2 eV of the band edges, with BoltzTraP2's limit on the Fermi function's argument (fd._FD_XMAX) set to 60. For the second set, our script finds the mean squared velocity at each energy in bins of 0.005 meV, on up to eight randomly shifted k-meshes.", "BoltzTraP2 interpolated the bands from 396 k-points that symmetry leaves distinct, and misses further points near the edges by about 2 meV. The crystal's lattice planes lie up to 16.9 Å apart, so each k-point near a band edge was put on a line of 16 across the zone, at right angles to those planes. As a check, the sums were repeated with lines of half as many, and with a Fourier series that is smoother from one line to the next, each time with other random shifts. That changes the given tables of Seebeck coefficients and conductivities by 5% or less, with a coefficient's size taken as at least 86 μV/K and at most 500. Any that it changes by over 5%, or doesn't give, is null, as is an axis's coefficient wherever its conductivity is. So is any mass or power factor that rests on one, or itself changes by over 10%, or whose best doping isn't settled.", "The remaining notes are on the crystal's structure and ground state.", "The crystal lies 9 meV per atom above another structure of this formula, one from the Materials Project in space group I-42d, whose strongest bonds, judged by their lengths, form a three-dimensional network."]}, "run_times": {"this_property": ["r²SCAN single point (48 atoms, 8 k-points): 43 s on 4 vCPUs (AMD EPYC 9R45).", "r²SCAN single point (48 atoms, 36 k-points): 36 s on 16 vCPUs (AMD EPYC).", "r²SCAN single point with band energies, 11 runs (48 atoms, 8 k-points): from 37 s (bands at 10 k-points) to 4.8 min (bands at 39 k-points) on 16 vCPUs (Intel Xeon), summing to 28 min.", "r²SCAN single point with band energies, 5 runs (48 atoms, 8 k-points): from 23 s (bands at 3 k-points) to 74 s (bands at 40 k-points) on 16 vCPUs (AMD EPYC), summing to 4.3 min.", "Gaussian-process model of a hybrid's correction to the bands, 3 runs: 1 to 2 s each on 4 vCPUs (AMD EPYC), summing to 5 s.", "HSE06 single point with band energies, 5 runs (48 atoms, 4 k-points, bands at 6 k-points, light settings): 61 to 84 s each on 32 vCPUs (AMD EPYC), summing to 6.3 min.", "BoltzTraP2, band interpolation and Boltzmann transport, 3 runs (48 atoms, 46 bands): from 27 s (208 irreducible k-points) to 41 s (396 irreducible k-points) on 4 vCPUs (Intel Xeon), summing to 1.8 min.", "Together these used 12 vCPU-hours."]}}